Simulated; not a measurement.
{"formula": "CsInCl4", "space_group": "I4_1/a", "property": "Bader charges", "method": {"name": "r²SCAN+rVV10, with Bader's analysis of the density", "program": "our DFT code", "known_error": "In our tests on over 100 crystals, our DFT code's and VASP's mean charges of an element differed by 0.01 e in the median, and by about 0.3 e at most, in perchlorates, where our DFT code's match a calculation with all the electrons."}, "notes": ["A Bader charge is not an oxidation state: in a salt it's usually smaller, and in an alloy it also counts how the atoms share the space.", "Our own script averages the atoms' charges, and gives any maximum of the density on a bond between two like atoms of a non-metal or metalloid to those atoms.", "The remaining notes are on the crystal's structure and ground state.", "The gap of a halide in r²SCAN+rVV10 is typically 25 to 35% too narrow, by our tests."], "structure": {"origin_choice": 2, "cell": {"a": 7.247, "c": 15.784}, "sites": [["Cs", "4a", 0, 0.25, 0.125], ["In", "4b", 0, 0.25, 0.625], ["Cl", "16f", 0.1527, 0.0249, 0.7095]], "relaxed_in": "r²SCAN+rVV10", "starting_structure": "a calculated one from the Open Quantum Materials Database"}, "values": {"mean_charges_e": {"Cs": 0.89, "In": 1.7, "Cl": -0.65}, "mean_basin_volumes_Å3": {"Cs": 37.4, "In": 16.5, "Cl": 35.5}}, "ground_state": {"method": "r²SCAN+rVV10", "program": "our DFT code", "energy_above_hull_meV_per_atom": 64, "magnetic_order": "none"}, "notes_on_the_results": {"notes": ["The basins leave out 5% of the cell, where the density is under 0.001 electrons per bohr³.", "The remaining notes are on the crystal's structure and ground state.", "Another structure of this formula, one built by analogy with a form of CsInI₄, in space group P2_1/c, lies 9 meV per atom below the crystal."]}, "run_times": {"this_property": ["Our DFT code, r²SCAN+rVV10 single point with Bader charges (12 atoms, 5×5×5 k-mesh): 32 s on 4 vCPUs (AMD EPYC)."]}}